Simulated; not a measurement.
{"material": "amorphous SiO₂/largely crystalline HfO₂ with an oxide layer of 75% Ho and 25% Ge", "family": "dipole layers between amorphous silica and largely crystalline hafnia", "design": {"dopant": "Ho", "codopant": "Ge", "share": 25}, "added_cations_1e14_per_cm2": {"Ge": 1.81, "Ho": 5.44}, "method": "Learned potentials made this structure. NEP89 quenched the two films, and PET-MAD relaxed them, and then, with every mass set to 25 u, melted the middle of the stack at 5000 K, held it at 3200 K for 4.5 ps, cooled it to 1400 K in 9 ps and then to 100 K, and relaxed it. r²SCAN in our DFT code at 500 eV (PAW, Γ point, dipole correction) then relaxed it for up to 12 steps, towards 0.12 eV/Å. Atoms tagged 0 stayed where the potentials put them, and those tagged 2 moved as one body. The undoped stacks' and crystalline oxides' values were calculated beforehand in our DFT code, with the same PAW files. A threshold shift is the vacuum step of a blank, which is the same stack with a layer of HfO₂, less this stack's. The learned potential is poor for open 4f shells, so it melted Y in place of Ho, and only the DFT relaxation tells the two apart. There Ho is trivalent, with its 4f electrons held in the core, so their levels are left out of the gap.", "check_against_measurements": "This method missed its check: for six elements, differences between mean shifts were 0.32 V off, where 0.25 was allowed and predicting no change gives 0.44. That supports a large change's direction, and not its size. The other quantities are unchecked. No measured shift was compared for Ge. No measured shift was compared for Ho.", "limits": "There is no silicon channel, gate metal or fixed charge, and the layer was put at the interface by hand. The potentials have no explicit long-range electrostatics. PET-MAD's energies favour large dipoles more than r²SCAN's do, so it probably exaggerates differences between layers. The slab's free faces can set its gap. The melt's height is fixed by an assumed volume for each oxide, which the added thickness mostly repeats.", "note": "This is one small glass. Its step scatters from glass to glass by 0.6 to 1.2 V, depending on the layer, so only the mean of many is a prediction. A state's shares are as our DFT code divides it among the atoms, and another division would give other shares.", "caution": "Some of these results are doubtful; see the notes after them.", "zero_of_the_shifts": "The blank only adds HfO₂ to HfO₂, which should shift nothing, yet its vacuum step lies 0.26 ± 0.05 V from that of the stack with no layer, for an unknown cause. So the zero of these shifts is unsure by about that much, and those from the blank were mostly more negative than the measured ones.", "threshold_shift_of_all_cells_V": {"mean": -0.332, "standard_error": 0.077, "cells": 127, "mean_from_the_stack_with_no_layer": -0.067}, "r2SCAN": {"vacuum_step_hafnia_less_silica_eV": -0.61, "slab_gap_eV": 3.652, "highest_filled_state_shares": {"O": 0.95, "Si": 0.0, "Hf": 0.05, "Ho": 0.0, "Ge": 0.0}, "lowest_empty_state_shares": {"O": 0.47, "Si": 0.0, "Hf": 0.53, "Ho": 0.0, "Ge": 0.0}, "threshold_shift_V": -0.68, "largest_force_left_eV_per_angstrom": 0.079, "dopants": {"Ge": {"effective_coordination_number": 3.86, "oxygen_bond_angstrom": 1.762, "share_of_its_oxygens_on_Si": 0.12, "share_of_its_oxygens_on_Hf": 0.62}, "Ho": {"effective_coordination_number": 5.32, "oxygen_bond_angstrom": 2.263, "share_of_its_oxygens_on_Si": 0.34, "share_of_its_oxygens_on_Hf": 0.62}}, "Si_O_Si_bridges": 43, "oxygens_on_one_Si": 10, "O_O_bonds": 0}, "structure_from_the_learned_potentials": {"cell_angstrom": [10.5, 10.5, 29.0], "elements": "O Si O Si O O O Si Si Si Si O O O O O O O Si O O O O O O O O Si Si O O O Si Si Si Si O O O O O Si O Si Si O O Si O O O Si Si Si O O Si O O O O O O O O O O Si Si O O Si O O O Hf Hf O O O O Hf Hf O O Hf O O O Hf Hf O Hf O O O O O O Hf Hf Hf O Hf Hf O O O O O O O O O Hf Hf Hf O O O O Hf Hf O O O Hf O O Hf O Hf Hf O Hf O O O O Hf O O O O Ho O O O Ho O O O O Ge O Ge Ho Ho Ho O O O Ho O O", "tags": "000111001000100001110011001000101100001100001110000111111100111110111110122111221122221221111121112222111211111111122221222222111121212122122222111111111111111111111", "positions_angstrom": [[5.39, 8.342, 5.748], [2.246, 3.444, 5.832], [2.34, 6.485, 7.816], [2.438, 8.907, 11.42], [9.114, 5.144, 10.625], [6.086, 9.525, 12.814], [1.194, 2.421, 5.115], [0.856, 8.887, 6.331], [7.859, 4.325, 9.974], [4.861, 2.137, 6.447], [2.404, 6.354, 6.187], [0.125, 1.775, 7.44], [9.558, 9.381, 10.398], [1.341, 10.381, 5.893], [5.27, 7.155, 8.064], [6.27, 3.005, 6.459], [5.158, 4.375, 8.307], [3.419, 3.728, 10.082], [1.653, 1.291, 11.11], [6.05, 7.049, 12.775], [3.773, 2.955, 5.54], [7.704, 4.504, 8.342], [9.1, 9.796, 13.071], [3.616, 4.757, 12.58], [3.962, 6.274, 5.818], [1.108, 8.76, 7.928], [2.458, 8.06, 10.045], [6.443, 4.4, 7.311], [5.823, 9.786, 6.362], [7.312, 9.922, 5.773], [7.327, 0.202, 10.091], [1.628, 7.661, 5.592], [8.868, 4.678, 14.496], [6.966, 1.673, 10.612], [0.986, 2.712, 8.42], [5.941, 8.342, 8.92], [6.418, 5.698, 6.319], [5.719, 9.681, 7.991], [2.636, 0.004, 11.16], [0.959, 8.818, 12.125], [4.353, 1.982, 7.998], [0.433, 1.247, 5.936], [5.031, 0.62, 5.888], [8.786, 10.09, 6.326], [10.162, 9.794, 11.856], [5.361, 8.396, 10.438], [3.661, 8.378, 12.359], [1.553, 7.498, 8.83], [9.752, 8.802, 6.063], [9.444, 0.815, 5.474], [1.853, 4.984, 5.497], [2.677, 4.008, 11.503], [0.14, 5.145, 10.109], [5.276, 8.283, 12.064], [0.197, 0.845, 11.704], [2.209, 2.504, 12.046], [5.904, 0.606, 13.253], [5.546, 2.252, 10.147], [0.121, 3.906, 9.067], [8.699, 10.322, 7.941], [7.561, 8.259, 9.11], [6.559, 4.744, 10.79], [7.74, 3.785, 13.76], [0.362, 6.609, 9.457], [1.558, 1.766, 9.587], [2.088, 3.343, 7.431], [1.311, 4.864, 11.213], [8.341, 9.668, 9.364], [4.592, 3.11, 9.151], [8.141, 2.713, 10.246], [6.831, 1.52, 12.234], [5.295, 6.881, 6.462], [5.028, 8.751, 17.843], [7.716, 0.611, 23.881], [7.388, 9.361, 22.068], [5.151, 6.029, 19.719], [0.475, 9.951, 16.012], [0.52, 7.427, 20.22], [10.156, 0.616, 23.83], [4.859, 9.367, 21.872], [8.773, 8.265, 19.193], [1.51, 5.702, 19.073], [1.025, 4.111, 22.357], [2.465, 4.11, 23.883], [4.906, 7.616, 23.83], [8.861, 5.861, 23.457], [0.361, 6.609, 17.751], [7.716, 4.111, 23.885], [2.138, 2.361, 22.069], [1.577, 2.32, 19.08], [2.796, 1.133, 14.584], [1.663, 1.447, 17.088], [7.429, 4.468, 17.714], [6.157, 0.609, 20.279], [2.466, 0.61, 23.883], [1.045, 9.471, 17.902], [10.081, 8.116, 15.477], [1.001, 0.658, 20.12], [7.388, 2.362, 22.07], [3.61, 5.86, 23.458], [3.611, 9.359, 23.457], [6.275, 4.112, 22.358], [2.457, 9.836, 15.541], [8.814, 6.673, 20.297], [8.529, 1.576, 17.801], [2.138, 9.361, 22.068], [6.557, 7.41, 20.256], [4.206, 6.772, 15.789], [5.775, 4.224, 20.173], [1.198, 4.053, 20.194], [7.616, 2.942, 18.991], [9.205, 0.494, 16.135], [3.32, 6.384, 19.228], [6.875, 7.964, 15.806], [5.795, 2.399, 15.937], [1.024, 0.611, 22.357], [8.862, 2.362, 23.458], [10.156, 4.116, 23.827], [10.11, 2.368, 21.873], [8.684, 5.334, 19.032], [7.716, 7.611, 23.882], [1.025, 7.611, 22.355], [8.861, 9.361, 23.457], [2.465, 7.61, 23.881], [10.109, 9.37, 21.871], [10.109, 5.87, 21.872], [5.569, 2.275, 19.348], [8.9, 0.165, 19.114], [0.698, 0.951, 14.543], [0.894, 3.243, 16.238], [2.138, 5.86, 22.068], [10.452, 9.438, 19.581], [6.275, 7.611, 22.357], [1.919, 4.167, 17.738], [6.274, 0.61, 22.356], [10.222, 2.712, 17.924], [7.388, 5.86, 22.071], [10.156, 7.616, 23.828], [3.567, 1.736, 19.012], [3.61, 2.36, 23.459], [4.86, 2.367, 21.874], [4.906, 4.115, 23.83], [4.906, 0.613, 23.829], [4.859, 5.87, 21.873], [6.872, 9.501, 19.09], [8.867, 5.353, 16.107], [4.21, 1.183, 16.033], [6.104, 6.15, 17.854], [6.004, 4.805, 12.803], [4.349, 0.97, 13.295], [6.423, 0.97, 17.741], [5.518, 3.53, 17.593], [2.464, 3.073, 14.999], [10.386, 6.488, 16.114], [6.718, 0.943, 14.618], [5.484, 7.454, 16.7], [7.988, 8.021, 14.031], [3.286, 5.104, 14.835], [3.373, 10.388, 17.538], [8.93, 6.096, 13.725], [10.007, 3.491, 14.683], [7.78, 2.965, 16.328], [8.94, 1.554, 14.169], [5.183, 3.909, 14.773], [1.096, 5.427, 15.412]]}, "structure_after_r2SCAN": {"cell_angstrom": [10.5, 10.5, 29.0], "elements": "O Si O Si O O O Si Si Si Si O O O O O O O Si O O O O O O O O Si Si O O O Si Si Si Si O O O O O Si O Si Si O O Si O O O Si Si Si O O Si O O O O O O O O O O Si Si O O Si O O O Hf Hf O O O O Hf Hf O O Hf O O O Hf Hf O Hf O O O O O O Hf Hf Hf O Hf Hf O O O O O O O O O Hf Hf Hf O O O O Hf Hf O O O Hf O O Hf O Hf Hf O Hf O O O O Hf O O O O Ho O O O Ho O O O O Ge O Ge Ho Ho Ho O O O Ho O O", "tags": "000111001000100001110011001000101100001100001110000111111100111110111110122111221122221221111121112222111211111111122221222222111121212122122222111111111111111111111", "positions_angstrom": [[5.39, 8.342, 5.748], [2.246, 3.444, 5.832], [2.34, 6.485, 7.816], [2.394, 8.926, 11.426], [9.095, 5.151, 10.61], [6.012, 9.592, 12.783], [1.194, 2.421, 5.115], [0.856, 8.887, 6.331], [7.835, 4.335, 9.975], [4.861, 2.137, 6.447], [2.404, 6.354, 6.187], [0.125, 1.775, 7.44], [9.551, 9.368, 10.375], [1.341, 10.381, 5.893], [5.27, 7.155, 8.064], [6.27, 3.005, 6.459], [5.158, 4.375, 8.307], [3.4, 3.743, 10.053], [1.656, 1.305, 11.07], [6.029, 7.115, 12.708], [3.773, 2.955, 5.54], [7.704, 4.504, 8.342], [9.033, 9.906, 12.996], [3.592, 4.825, 12.508], [3.962, 6.274, 5.818], [1.108, 8.76, 7.928], [2.426, 8.065, 10.059], [6.443, 4.4, 7.311], [5.823, 9.786, 6.362], [7.312, 9.922, 5.773], [7.318, 0.211, 10.076], [1.628, 7.661, 5.592], [8.788, 4.782, 14.338], [6.959, 1.683, 10.6], [0.986, 2.712, 8.42], [5.941, 8.342, 8.92], [6.418, 5.698, 6.319], [5.719, 9.681, 7.991], [2.628, 0.015, 11.154], [0.918, 8.87, 12.132], [4.353, 1.982, 7.998], [0.433, 1.247, 5.936], [5.031, 0.62, 5.888], [8.786, 10.09, 6.326], [10.131, 9.851, 11.821], [5.32, 8.444, 10.414], [3.616, 8.386, 12.353], [1.553, 7.498, 8.83], [9.752, 8.802, 6.063], [9.444, 0.815, 5.474], [1.853, 4.984, 5.497], [2.655, 4.035, 11.469], [0.117, 5.156, 10.094], [5.224, 8.341, 12.038], [0.174, 0.881, 11.584], [2.201, 2.522, 12.013], [5.845, 0.674, 13.223], [5.53, 2.251, 10.146], [0.121, 3.906, 9.067], [8.699, 10.322, 7.941], [7.554, 8.256, 9.116], [6.518, 4.76, 10.75], [7.671, 3.865, 13.608], [0.346, 6.61, 9.428], [1.616, 1.765, 9.545], [2.088, 3.343, 7.431], [1.281, 4.875, 11.199], [8.33, 9.67, 9.361], [4.585, 3.114, 9.149], [8.126, 2.727, 10.238], [6.837, 1.532, 12.217], [5.295, 6.881, 6.462], [4.902, 8.997, 17.623], [7.537, 0.9, 23.666], [7.209, 9.65, 21.852], [5.002, 6.314, 19.516], [0.345, 10.094, 15.822], [0.369, 7.704, 20.006], [9.978, 0.905, 23.615], [4.68, 9.656, 21.656], [8.618, 8.527, 18.956], [1.37, 5.993, 18.896], [0.846, 4.4, 22.141], [2.286, 4.398, 23.667], [4.727, 7.904, 23.614], [8.683, 6.15, 23.241], [0.239, 6.839, 17.532], [7.537, 4.4, 23.67], [1.96, 2.65, 21.853], [1.457, 2.594, 18.941], [2.688, 1.296, 14.48], [1.554, 1.695, 16.93], [7.281, 4.681, 17.537], [5.993, 0.855, 20.076], [2.287, 0.899, 23.667], [0.885, 9.715, 17.732], [9.949, 8.265, 15.255], [0.859, 0.921, 19.921], [7.209, 2.651, 21.854], [3.431, 6.149, 23.242], [3.432, 9.648, 23.241], [6.096, 4.401, 22.142], [2.342, 10.011, 15.459], [8.624, 6.953, 20.083], [8.444, 1.825, 17.668], [1.959, 9.65, 21.853], [6.4, 7.699, 20.036], [4.146, 6.947, 15.563], [5.635, 4.51, 19.963], [1.056, 4.342, 20.002], [7.493, 3.189, 18.833], [9.133, 0.717, 16.015], [3.176, 6.681, 19.03], [6.8, 8.153, 15.647], [5.688, 2.504, 15.847], [0.846, 0.9, 22.142], [8.683, 2.65, 23.243], [9.978, 4.405, 23.611], [9.932, 2.657, 21.657], [8.522, 5.608, 18.838], [7.538, 7.9, 23.666], [0.847, 7.9, 22.139], [8.682, 9.65, 23.242], [2.287, 7.898, 23.665], [9.931, 9.659, 21.655], [9.93, 6.159, 21.656], [5.419, 2.543, 19.2], [8.727, 0.426, 19.0], [0.604, 1.032, 14.334], [0.806, 3.484, 16.117], [1.959, 6.148, 21.852], [10.282, 9.7, 19.405], [6.096, 7.9, 22.141], [1.823, 4.44, 17.575], [6.096, 0.899, 22.14], [10.121, 2.966, 17.787], [7.21, 6.149, 21.855], [9.978, 7.905, 23.612], [3.436, 1.986, 18.854], [3.432, 2.649, 23.243], [4.682, 2.656, 21.658], [4.727, 4.404, 23.614], [4.728, 0.901, 23.613], [4.68, 6.158, 21.657], [6.722, 9.776, 18.871], [8.794, 5.492, 15.936], [4.067, 1.352, 15.955], [5.954, 6.367, 17.66], [5.941, 4.906, 12.752], [4.303, 1.078, 13.242], [6.345, 1.203, 17.57], [5.382, 3.728, 17.431], [2.347, 3.24, 14.856], [10.28, 6.648, 15.9], [6.647, 1.028, 14.583], [5.371, 7.685, 16.507], [7.91, 8.125, 13.894], [3.224, 5.24, 14.72], [3.162, 10.598, 17.452], [8.829, 6.198, 13.563], [9.926, 3.604, 14.537], [7.668, 3.171, 16.176], [8.832, 1.686, 14.061], [5.099, 4.034, 14.665], [1.012, 5.615, 15.201]]}, "notes_on_the_results": {"known_limit": "Where our DFT code holds a lanthanide's 4f shell in the core, it uses pslibrary's PAW files with an added f projector. That projector was set by agreement with VASP, so a repeat in VASP isn't wholly independent. "}, "run_times": ["melt and quench of 2 cells with the learned potential PET-MAD, 64 runs (165 atoms): 2,125 to 6,753 s each on 4 vCPUs (AMD EPYC, Intel Xeon).", "r²SCAN relaxation in our DFT code, 128 runs (165 atoms): 125 to 867 s each on 16 vCPUs (AMD EPYC, Intel Xeon).", "HSE06 single point in our DFT code, 4 runs (165 atoms): 452 to 1,089 s each on 16 vCPUs (AMD EPYC, Intel Xeon)."]}